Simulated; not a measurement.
{"formula": "KGdW2O8", "space_group": "C2/c", "property": "band gap and magnetic moments under pressure", "method": {"name": "r²SCAN, from cells of slightly less and more volume with the shape and atoms relaxed, at 0 K", "program": "dft", "known_error": "In our tests of r²SCAN on nine mostly stiff crystals without moments, the gap's dE/d ln V was on average 1.0 eV from the measured one and its dE/dP 7 meV per GPa, though a soft crystal's error per GPa can be many times that, and those tests say nothing of a magnet's slopes."}, "notes": ["The slopes leave out spin–orbit coupling, which can change them.", "The remaining notes are on the crystal's structure and ground state.", "In a wide-gap oxide of Ti, V, Nb, Ta, Mo or W, the gap in r²SCAN is typically 0 to 15% below the measured edge of absorption, by our tests.", "r²SCAN can choose the wrong magnetic order, or give one to a crystal that really has none."], "caution": "Some of these results are doubtful; see the notes after them.", "values": {"gap_slope_with_pressure_meV_per_GPa": null, "gap_slope_with_log_volume_eV": null, "least_direct_gap_slope_with_log_volume_eV": 0.97, "log_moment_slope_with_log_volume": 0.01, "hydrostatic_bulk_modulus_GPa": 97.9}, "structure": {"cell": {"a": 10.718, "b": 10.46, "c": 7.593, "beta": 130.83}, "sites": [["K", "4e", 0, 0.2009, 0.25], ["Gd", "4e", 0, 0.7725, 0.25], ["W", "8f", 0.1954, 0.4993, 0.2361], ["O", "8f", 0.0241, 0.3928, 0.9729], ["O", "8f", 0.1274, 0.0796, 0.6875], ["O", "8f", 0.1904, 0.4256, 0.4428], ["O", "8f", 0.2277, 0.1568, 0.1293]], "relaxed_in": "r²SCAN", "starting_structure": "a measured one from the Crystallography Open Database"}, "ground_state": {"method": "r²SCAN", "program": "dft", "energy_above_hull_meV_per_atom": 0, "band_gap_eV": 4.15, "band_gap_with_spin_orbit_eV": 4.12, "magnetic_order": "antiferromagnetic", "kind_of_order_is_decided_in_this_method": false}, "notes_on_the_results": {"notes": ["With 2% less and more volume (steps of 0.02 in ln V), and the shape and atoms relaxed, in the same magnetic order, the pressure changes by +2.09 and −1.83 GPa, which is a bulk modulus of 97.9 GPa. Each 1% of volume changes a by 0.46%, b by 0.28% and c by 0.43%, and the angles too.", "The r²SCAN gap changes by −40 meV when squeezed and by +17 meV when stretched. Those make no single slope, as the top of the valence bands moves to another k-point when stretched. The squeezed side alone gives a dE/d ln V of 1.98 eV and the stretched side 0.87, and neither counts as a result.", "The least direct gap changes by −20 meV when squeezed and by +19 meV when stretched, so its dE/d ln V is 0.97 eV and its dE/dP is −10.0 meV per GPa.", "The integral of the spin density's size, which is 0.59 μB per atom, changes by −0.03% when squeezed and by +0.03% when stretched, so d ln m/d ln V is 0.01.", "A slope of under 1 eV in the volume is within the method's error, so even its sign is unsure.", "The remaining notes are on the crystal's structure and ground state.", "The magnetic order is undecided, since the lowest states are too close to rank with confidence.", "The gap depends on the order: in r²SCAN and on the same k-points, another state, with a net moment of 7.0 μB per formula unit, has a gap that is 0.06 eV narrower."]}, "run_times": {"this_property": ["r²SCAN relaxation in a fixed cell, 9 runs (24 atoms, 5×5×5 k-mesh, spin-polarised): from 70 s (3 steps) to 2.4 min (6 steps) on 16 vCPUs (AMD EPYC), summing to 15 min.", "r²SCAN single point with band energies, 3 runs (24 atoms, 5×5×5 k-mesh, bands at 53 k-points, spin-polarised): 48 to 54 s each on 16 vCPUs (AMD EPYC), summing to 2.6 min.", "Together these used 4.6 vCPU-hours."]}}